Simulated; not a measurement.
{"formula": "C12H13ClN2O3", "space_group": "P2_1", "property": "band gap", "method": {"name": "HSE06, without phonons or spin–orbit coupling, but for the values that name the coupling", "program": "dft", "known_error": "In our tests on crystals of molecules or rare-gas atoms, HSE06's gap was 2 to 4.6 eV narrower than our G₀W₀'s and 3.8 narrower than one measured band gap, though 0.3 above one edge of absorption."}, "notes": ["Coordinates of k are in the reciprocal axes of the conventional cell."], "values": {"band_gap_eV": 4.26, "gap_type": "direct", "valence_top_at": "zone-boundary point k = (0.5, 0, −0.5)", "conduction_bottom_at": "zone-boundary point k = (0.5, 0, −0.5)", "least_direct_gap_eV": 4.26, "band_gap_with_spin_orbit_eV": 4.26}, "structure": {"cell": {"a": 7.399, "b": 10.75, "c": 7.53, "beta": 90.91}, "sites": [["C", "2a", 0.0273, 0, 0.3324], ["C", "2a", 0.0316, 0.8734, 0.3715], ["C", "2a", 0.1099, 0.2975, 0.6848], ["C", "2a", 0.1195, 0.5498, 0.76], ["C", "2a", 0.123, 0.9259, 0.885], ["C", "2a", 0.16, 0.4305, 0.2568], ["C", "2a", 0.2574, 0.3482, 0.7763], ["C", "2a", 0.2656, 0.4752, 0.8132], ["C", "2a", 0.2708, 0.0154, 0.938], ["C", "2a", 0.3123, 0.483, 0.3462], ["C", "2a", 0.4223, 0.9473, 0.0375], ["C", "2a", 0.4264, 0.535, 0.9043], ["H", "2a", 0.0673, 0.8773, 0.9994], ["H", "2a", 0.1055, 0.1986, 0.657], ["H", "2a", 0.1386, 0.0597, 0.3736], ["H", "2a", 0.1211, 0.6485, 0.7905], ["H", "2a", 0.1445, 0.8346, 0.4455], ["H", "2a", 0.1703, 0.8577, 0.7882], ["H", "2a", 0.2148, 0.0889, 0.0215], ["H", "2a", 0.3233, 0.06, 0.8187], ["H", "2a", 0.3674, 0.2877, 0.8178], ["H", "2a", 0.3668, 0.9013, 0.1546], ["H", "2a", 0.3793, 0.5886, 1.0187], ["H", "2a", 0.4759, 0.8729, 0.9535], ["H", "2a", 0.4825, 0.6045, 0.8139], ["O", "2a", 0.0223, 0.497, 0.1994], ["O", "2a", 0.3388, 0.2784, 0.3211], ["O", "2a", 0.4296, 0.8829, 0.5388], ["N", "2a", 0.1758, 0.3097, 0.2407], ["N", "2a", 0.423, 0.3903, 0.3866], ["Cl", "2a", 0.3624, 0.6308, 0.3976]], "relaxed_in": "r²SCAN+rVV10", "starting_structure": "a measured one from the Crystallography Open Database"}, "ground_state": {"method": "r²SCAN+rVV10", "program": "dft", "energy_above_hull_meV_per_atom": 403, "band_gap_eV": 3.49, "magnetic_order": "none"}, "notes_on_the_results": {"notes": ["Spin–orbit coupling doesn't change the gap in r²SCAN on this structure, and so is taken not to change HSE06's."]}, "run_times": {"this_property": ["HSE06 single point with band energies (62 atoms, 8 k-points, bands at 4 k-points): 56 s on 16 vCPUs (Intel Xeon).", "r²SCAN single point, 2 runs (62 atoms): 14 s (3×3×3 k-mesh) and 35 s (72 k-points) on 16 vCPUs (Intel Xeon).", "r²SCAN single point with band energies, 2 runs (62 atoms, 3×3×3 k-mesh): 17 s (bands at 6 k-points) and 55 s (bands at 58 k-points) on 16 vCPUs (Intel Xeon).", "r²SCAN+SOC single point with band energies (62 atoms, 3×3×3 k-mesh, with a search for the band edges over many further k-points): 2.0 min on 16 vCPUs (AMD EPYC).", "Together these used 80 vCPU-minutes.", "Of these, the runs added for a study of the band edges with spin–orbit coupling (methods run: r²SCAN, r²SCAN+SOC) used 65 vCPU-minutes.", "A calculation may also rest on runs that weren't added for it."]}}